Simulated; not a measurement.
{"formula": "Rb3CaPb2Cl9", "space_group": "P-3m1", "property": "effective masses", "method": {"name": "r²SCAN+rVV10 without spin–orbit coupling or phonons, as the bare bands' conductivity masses, averaged over each edge's carriers at 300 K", "program": "The DFT code and BoltzTraP2 26.3.1", "known_error": "Without spin–orbit coupling, masses in compounds of Tl, Pb, Bi, Po or At can be far off, and in our tests on two lead chalcogenides were about four times the measured ones or more."}, "notes": ["A carrier's mass is the harmonic mean over directions.", "The distance to the next band is the least at one k-point, among the states within 0.1 eV of the edge.", "Spin–orbit coupling on its heavy atoms can change the masses markedly.", "The remaining notes are on the crystal's structure and ground state.", "Without spin–orbit coupling, the gap in r²SCAN+rVV10 of a halide of Tl or Pb is typically about 10% too narrow.", "With spin–orbit coupling a gap in r²SCAN+rVV10 is usually too narrow, so it needn't be nearer the real one than the gap without."], "structure": {"cell": {"a": 7.782, "c": 9.65}, "sites": [["Rb", "1a", 0, 0, 0], ["Rb", "2d", "1/3", "2/3", 0.3546], ["Ca", "1b", 0, 0, 0.5], ["Pb", "2d", "1/3", "2/3", 0.8287], ["Cl", "3e", 0.5, 0, 0], ["Cl", "6i", 0.1629, 0.8371, 0.6576]], "relaxed_in": "r²SCAN+rVV10", "starting_structure": "a calculated one from the Alexandria database"}, "values": {"electron_mass_mₑ": 0.86, "electron_masses_by_direction_mₑ": {"in the ab plane": 0.71, "along c": 1.5}, "electron_density_of_states_mass_mₑ": 0.83, "effective_density_of_conduction_states_at_300_K_per_cm3": 1.9e+19, "conduction_bottom_at": "Γ", "distance_to_the_next_conduction_band_eV": 0.0, "hole_mass_mₑ": 0.72, "hole_masses_by_direction_mₑ": {"in the ab plane": 0.78, "along c": 0.62}, "hole_density_of_states_mass_mₑ": 0.67, "effective_density_of_valence_states_at_300_K_per_cm3": 1.4e+19, "valence_top_at": "Γ", "distance_to_the_next_valence_band_eV": 1.4}, "ground_state": {"method": "r²SCAN+rVV10", "program": "dft", "energy_above_hull_meV_per_atom": 74, "magnetic_order": "none"}, "run_times": {"this_property": ["r²SCAN+rVV10 single point with band energies, 5 runs (15 atoms, 18 k-points): from 13 s (bands at 20 k-points) to 38 s (bands at 320 k-points) on 16 vCPUs (Intel Xeon), summing to 2.1 min.", "BoltzTraP2, band interpolation and Boltzmann transport (15 atoms, 5 bands, 134 irreducible k-points): 3 s on 4 vCPUs (Intel Xeon).", "Together these used 34 vCPU-minutes."]}}